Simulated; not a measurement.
{"formula": "RbSbB2O6", "space_group": "Pmn2_1", "property": "relaxed structure and formation energy", "method": {"name": "r²SCAN", "program": "dft", "known_error": "On oxides and halides in our tests, it missed measured formation enthalpies by 0.07 eV per atom and volumes by 1% on average. Its competing phases and elements may have used one too. Put on one zero, their energies agreed within 0.13 meV per atom in nine of ten, but about one magnetic run in fifty ended in another state."}, "notes": ["A learned potential took the relaxation's first steps, and DFT finished it. No distortion of lower symmetry was looked for, except any that an order of spins or orbitals brings, so the crystal may be unstable against one.", "The values with spin–orbit coupling rest on a further run, with no atom moved. All the others leave it out.", "The hull is built from a list of measured and predicted phases of these elements, in the same method. Most of those were relaxed by a learned potential and then loosely by DFT, which in a few left the potential's cell as it was.", "A label such as O1 counts that element's sites, in the structure's order.", "The formation energy is relative to bcc Rb, rhombohedral Sb, α-rhombohedral B and O₂ molecules.", "The relaxed crystal is itself among the listed phases, one from the Materials Project.", "The gap in r²SCAN is typically 20 to 30% too narrow, by our tests."], "values": {"formation_energy_eV_per_atom": -2.183, "energy_above_hull_meV_per_atom": 25, "cohesive_energy_eV_per_atom": 5.46, "band_gap_eV": 3.7, "gap_is_direct": false, "least_direct_gap_eV": 4.11, "density_g_per_cm3": 4.04, "volume_Å3_per_atom": 13.35, "magnetic_order": "none", "formation_energy_with_spin_orbit_eV_per_atom": -2.179, "band_gap_with_spin_orbit_eV": 3.7, "least_direct_gap_with_spin_orbit_eV": 4.12, "dimensions_of_bonding": 3, "is_polar": true, "nearest_neighbours_Å": {"B–O": 1.35, "Sb–O": 1.92, "Rb–O": 2.89}, "neighbours": {"Rb": "8 O at 2.89 to 3.14 Å [2 more O at 3.64 Å]", "Sb": "6 O (2 at 1.92, 2 at 1.96 and 2 at 1.99 Å) [SbO₆ octahedron]", "B": "3 O (1 at 1.35, 1 at 1.36 and 1 at 1.40 Å)", "O1": "2 B at 1.40 Å (128° apart) and 2 Rb at 3.00 and 3.08 Å", "O2": "2 Sb at 1.92 Å (179° apart)", "O3": "1 B at 1.35 Å, 1 Sb at 1.96 Å (B–O–Sb 153°) and 1 Rb at 3.00 Å", "O4": "1 B at 1.36 Å, 1 Sb at 1.99 Å (B–O–Sb 124°) and 2 Rb at 2.89 and 3.14 Å"}, "shortest_distances_of_other_pairs_Å": {"Rb–B": 3.41, "Rb–Rb": 3.84, "Sb–Sb": 3.84}, "lowest_mixture_of_other_formulas": [{"formula": "Rb5B19O31", "space_group": "C2/c", "share_of_atoms": 0.458, "formation_energy_eV_per_atom": -2.592, "structure_is_from": "the Materials Project"}, {"formula": "Rb2Sb4O11", "space_group": "C2/m", "share_of_atoms": 0.425, "formation_energy_eV_per_atom": -1.681, "structure_is_from": "the Materials Project"}, {"formula": "RbB5O8", "space_group": "Pbca", "share_of_atoms": 0.117, "formation_energy_eV_per_atom": -2.593, "structure_is_from": "the Materials Project"}], "energy_above_that_mixture_meV_per_atom": 22}, "measured": ["Measured on RbB2SbO6 (Cc): volume 12.67 Å³/atom (293 K, diffraction)."], "structure": {"cell": {"a": 7.381, "b": 3.837, "c": 9.429}, "sites": [["Rb", "2a", 0, 0.0619, 0], ["Sb", "2a", 0, 0.3762, 0.4045], ["B", "4b", 0.1698, 0.5181, 0.6858], ["O", "2a", 0, 0.5459, 0.7502], ["O", "2a", 0, 0.8769, 0.4064], ["O", "4b", 0.1852, 0.356, 0.2561], ["O", "4b", 0.1928, 0.3862, 0.5527]], "relaxed_in": "r²SCAN", "before_relaxation": {"source": "a calculated one from the Materials Cloud three-dimensional crystals database, as copied in the data set Massive Atomic Diversity", "space_group": "Pmn2_1", "cell": {"a": 7.375, "b": 3.865, "c": 9.446}, "sites": [["Rb", "2a", 0, 0.0644, 0], ["Sb", "2a", 0, 0.3733, 0.4046], ["B", "4b", 0.1703, 0.5172, 0.6852], ["O", "2a", 0, 0.5406, 0.7499], ["O", "2a", 0, 0.8741, 0.4085], ["O", "4b", 0.1847, 0.3499, 0.2543], ["O", "4b", 0.1961, 0.3848, 0.5522]]}}, "notes_on_the_results": {"notes": ["Through its 6 O, Sb shares corners with 2 Sb (Sb–O–Sb 179°) and 4 B. Through its 3 O, B shares corners with 2 Sb and 1 B (B–O–B 128°). That count leaves out Rb.", "The crystal lies 25 meV per atom above another structure of this formula, a measured one (COD 7224085) in space group Cc. That structure has a formation energy of −2.208 eV per atom and 12.8 Å³ per atom, and is listed with 20 atoms in its primitive cell. On its own mesh of k-points, that structure's gap is 3.7 eV in r²SCAN.", "No moments survive from a start with parallel spins.", "The band gap is indirect, from the zone-boundary point k = (0, 0.5, 0) to Γ. The least direct gap lies at Γ. Here k is in the reciprocal axes of the conventional cell."]}, "run_times": {"relaxation_and_ground_state": ["r²SCAN single point, 3 runs (20 atoms): from 13 s (45 k-points) to 23 s (144 k-points) on 4 vCPUs (AMD EPYC), summing to 53 s.", "r²SCAN relaxation (20 atoms, 36 k-points, 6 steps): 27 s on 4 vCPUs (AMD EPYC).", "r²SCAN single point with band energies (20 atoms, 36 k-points, bands at 64 k-points): 11 s on 16 vCPUs (AMD EPYC).", "r²SCAN single point with band energies (20 atoms, 36 k-points, bands at 22 k-points): 21 s on 4 vCPUs (AMD EPYC).", "r²SCAN+SOC single point with band energies (20 atoms, 45 k-points, bands at 14 k-points): 22 s on 16 vCPUs (AMD EPYC).", "Together these used 16 vCPU-minutes."]}}